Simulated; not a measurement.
{"formula": "ScZr2Ir2", "space_group": "Cmcm", "property": "magnetic ground state among collinear orders", "method": {"name": "r²SCAN", "program": "dft", "known_error": "On metals with no moment on V to Ni or in an f shell in our tests, it told rightly whether a magnet has a net moment or is an antiferromagnet in 4 of 7, gave moments to 7 of 18 that have no magnetic order, and made weak magnets' moments several times too large. Its competing phases and elements may have used any of our builds. Put on one zero, their energies agreed within 0.13 meV per atom in nine of ten, but about one magnetic run in fifty ended in another state."}, "notes": ["The moments are spins alone, and a site's is that within a sphere whose radius is about 0.4 of its atom's shortest bond.", "A label such as Zr1 counts that element's sites, in the structure's order.", "The values with spin–orbit coupling rest on a further run, with no atom moved and the spins started along c. All the others leave it out."], "caution": "Some of these results are doubtful; see the notes after them.", "structure": {"cell": {"a": 3.424, "b": 23.229, "c": 4.608}, "sites": [["Sc", "4c", 0, 0.1438, 0.25], ["Zr", "4c", 0, 0.7585, 0.25], ["Zr", "4c", 0, 0.9504, 0.25], ["Ir", "4c", 0, 0.3557, 0.25], ["Ir", "4c", 0, 0.5465, 0.25]], "relaxed_in": "r²SCAN", "starting_structure": "a calculated one from the Alexandria database"}, "values": {"magnetic_order": "ferromagnetic", "kind_of_order_is_decided_in_this_method": false, "net_moment_μB_per_formula_unit": 0.3, "magnetisation_T": 0.038, "site_moments_μB": {"Zr1": 0.2}, "spin_polarisation_at_fermi_level_percent": -10, "with_spin_orbit": {"sizes_of_spin_moments_μB": {"Zr": {"from": 0.0, "to": 0.2}}, "net_spin_moment_μB_per_formula_unit": 0.28}, "without_it_on_the_same_k_points": {"sizes_of_spin_moments_μB": {"Zr": {"from": 0.0, "to": 0.2}}, "net_spin_moment_μB_per_formula_unit": 0.28}, "list_of_orders": [{"order": "spins opposed in all of the Zr1–Zr1 pairs at 11.45 Å", "energy_meV_per_magnetic_atom": -0.2}, {"order": "parallel spins", "energy_meV_per_magnetic_atom": 0}, {"order": "no moments", "energy_meV_per_magnetic_atom": 12.7}]}, "ground_state": {"method": "r²SCAN", "program": "dft", "energy_above_hull_meV_per_atom": 105}, "notes_on_the_results": {"notes": ["By their coarse meshes of k-points, the list's energies can be several meV off.", "The polarisation is averaged over about 0.1 eV, and is negative since it favours the minority spin.", "The magnetic order is undecided, since the lowest states are too close to rank with confidence. The values are for one of them. DFT often gives a metal weak moments that the real one lacks, so this one's may not be real.", "No state is clearly lower than this one, of those found from nine collinear starts. The list's distances and energies, per magnetic atom, are from rougher runs with fewer k-points, on the structure relaxed from parallel spins. With the full k-points, and relaxed only where that promised a gain, the best other state lies 0.2 meV per magnetic atom lower. That is so slight that parallel spins are shown by convention. The atoms that count as magnetic here are half of the Zr."]}}